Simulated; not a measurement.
{"formula": "TiNiPt2", "space_group": "I4/mmm", "property": "orbital make-up of the electronic states", "method": {"name": "r²SCAN, with Löwdin's projections of the states", "program": "our DFT code", "known_error": "In our tests on 61 crystals, our DFT code and VASP agreed within 0.05 eV on a centre and 1 point on a share nine times in ten, but another choice of orbitals often changes a share by 10 to 60% of itself, and typically moves a centre by 0.1 eV, or by 0.3 for an early metal's d and 0.7 for a metal's p."}, "notes": ["Our DFT code projects the states on free atoms' orbitals, made orthogonal by Löwdin's method, and our own script averages over energy, so counts and shares are approximate.", "A shell's centre is the mean energy of the middle 80% of its filled states, over all its element's atoms, and its marks are the means around their 10% and 90% points. Its count includes its share of the bonds, so a formally empty shell has one too.", "Energies are from the Fermi level, and states are counted down to −12 eV, or −17 for Ti 3d. A shell may have gaps between its marks, so its centre is a mean and needn't be a level. Weight in a distant band can pull a mark far out, and the centre too.", "Densities of states are of both spins, and are converged to about 5%, except beside narrow peaks and in dips. Those at the Fermi level are averaged over about 0.1 eV, so beside a steep edge they take in its tail.", "The rest of the states lies in shells that aren't named, such as most elements' outer s, or in no orbital, as between the atoms. Most metals' empty p shells aren't projected on, so their neighbours' counts and shares take in part of that weight.", "These states are calculated without spin–orbit coupling, which would split Pt 5d."], "values": {"filled_shells": {"Ti 3d": {"electrons_per_atom": 2.8, "centre_eV": -2.69, "lower_mark_eV": -5.7, "upper_mark_eV": -0.6}, "Ni 3d": {"electrons_per_atom": 8.9, "centre_eV": -1.42, "lower_mark_eV": -3.6, "upper_mark_eV": -0.4}, "Pt 5d": {"electrons_per_atom": 8.9, "centre_eV": -3.94, "lower_mark_eV": -5.9, "upper_mark_eV": -1.5}}, "states_at_the_fermi_level_per_eV_per_atom": 0.54, "mean_states_per_eV_per_atom_in_ranges_from_the_fermi_level": {"−1.5 to 0 eV": 1.43, "−0.3 to 0 eV": 0.85, "0 to 0.3 eV": 0.55, "0 to 1.5 eV": 0.59}, "shares_at_the_fermi_level_percent": {"Ni 3d": 35, "Pt 5d": 26, "Ti 3d": 23, "the rest": 16}, "states_at_the_fermi_level_per_eV_per_atom_of_its_element": {"Ti 3d": 0.49, "Ni 3d": 0.76, "Pt 5d": 0.28}}, "structure": {"cell": {"a": 3.856, "c": 7.517}, "sites": [["Ti", "2a", 0, 0, 0], ["Ni", "2b", 0, 0, 0.5], ["Pt", "4d", 0, 0.5, 0.25]], "relaxed_in": "r²SCAN", "starting_structure": "a calculated one from the Alexandria database"}, "ground_state": {"method": "r²SCAN", "program": "our DFT code", "energy_above_hull_meV_per_atom": 19, "magnetic_order": "none"}, "notes_on_the_results": {"notes": ["Within 1.5 eV of the Fermi level the density of states, per eV and atom and averaged over about 0.1 eV, is highest (1.93) at −1.25 eV. It stays above half of that from −2.03 to −0.18 eV, which reaches beyond those 1.5 eV. Within 1.5 eV of the Fermi level it is lowest (0.38) at +0.70 eV.", "The remaining notes are on the crystal's structure and ground state.", "The crystal lies 19 meV per atom above another structure of this formula, one from Alexandria in space group P4/mmm."]}, "run_times": {"this_property": ["Our DFT code, r²SCAN single point with density of states (4 atoms, 10×10×10 k-mesh, 19×19×19 k-mesh for the density of states): 25 s on 4 vCPUs (AMD EPYC)."]}}